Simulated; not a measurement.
{"film": "amorphous In–Ga oxide (In:Ga = 1:2)", "defect": "one added H", "method": "Plane-wave PAW DFT in VASP 6.6.1, with the potentials In_d, Ga_d_GW, Zn, O and H, at 450 eV, in a periodic amorphous cell of about 72 metal atoms, made self-consistent at the one k-point (¼, ¼, ¼). Each run begins with a rough one in PBEsol, which in a charged cell gives a BRMIX warning, as it starts from neutral atoms. Every run is a single point at a structure that r²SCAN relaxed in our DFT code, in a cell that a learned potential had quenched. A defect's structure is a minimum from a search about one site. It needn't be the lowest there, nor its charge the stable one. The cell has one defect for about 100 O, and a uniform background cancels any charge. Its O are matched to the perfect film's by the least movement, which also names any vacant site, and a distance from the defect is from the nearest of that site and its H. r²SCAN and LAK are meta-GGAs, and HSE06 is a screened hybrid. A quadrupole coupling, as NMR sees it, is C_Q = eQV_zz/h, where V_zz is the largest principal value in size of the electric field gradient at the nucleus, with the atoms at rest and no spin. η is that tensor's asymmetry, from 0 to 1, and near 1 the sign of C_Q means little. Q is 2.85783 for ²H, −25.58 for ¹⁷O, 772 for ¹¹⁵In, 107 for ⁷¹Ga and 122 for ⁶⁷Zn, in mb (Pyykkö, Mol. Phys. 116, 1328, 2018), the last good to 8%. The cores are frozen, so their polarisation is left out. The atoms described are any H, any hydroxyl's O, the nearest metal to any H on metal and, where electrons are trapped, the nearby metal or pair of metals whose spheres gain most s electrons in r²SCAN. Beside an H, those must also match the metals that hold the electrons in our DFT code. If that leaves no O or no metal, the most changed one is added, which is that within 4 Å whose 1s level the defect moves most, up or down. In, Ga and Zn count as bonded to O within 2.65, 2.35 and 2.5 Å, and to H within 2.45, 2.2 and 2.25, and H to O within 1.3.", "film's_making": "The film is modelled by 8 cubic, periodic and stoichiometric cells of 180 atoms, with no surface and no hydrogen of their own. A learned potential cooled each from a melt, at 10 K/ps from 1,900 to 700 K, at no pressure. r²SCAN relaxed the cells to zero pressure, though a cube keeps a shear stress of about 1 GPa, and aged them: it put a vacancy (neutral, and +2) or a proton at each O, or a hydride beside each metal atom, relaxed, undid that and relaxed again, and kept any form that was over 0.04 eV lower with no O–O or metal–metal bond. A wider search can still find lower ones. A sputtered or ALD film isn't made so, and its structure may differ.", "known_errors": "Against PySCF's r²SCAN with all electrons in 11 small molecules, the gradients at In, Ga and Zn were on average 10 to 12% too small with the usual potentials, and 2 to 4% with semicore ones, which free the next s and p shells. With either they were about 4% too small at O, and 3% too large at H. In four cells of amorphous InGaZnO₄, semicore potentials raised In's by 10%, Ga's by 9% and Zn's by 4%. No value here is corrected for that. In five defects' cells with the usual potentials, a cutoff of 600 eV or four k-points moved an element's in r²SCAN by under 1% on average. No larger cell was tried, and no second code has repeated a film.", "lab_check": "Against seven measured couplings of Zn, Ga and O in crystalline oxides and hydroxides, r²SCAN's median miss was 20%, which misses our bar of 15%, LAK's 20% and HSE06's 18%. r²SCAN's were 20 to 26% too small at three Ga, 43% at the one Zn, and up to 17% too large at three O. With semicore potentials, which we tried afterwards, its median miss was 18%. We found none at In or H, or in a film.", "series": "Quadrupole couplings: added H atoms in amorphous In–Ga oxide (In:Ga = 1:2)", "cell": {"name": "cell 5, site 73", "atoms_with_no_defect": "In24 Ga48 O108", "side_Å": 13.04, "film's_density_g/cm³": 5.82}, "charge": "−1", "hydrogen_is": "H on metal", "atoms_within_4_Å_of_the_defect_or_described_below,_by_their_numbers_in_this_cell,_xyz_in_Å": "H 180: 0.00 0.00 0.00; Ga 55: 0.28 -1.23 1.28; In 1: -0.83 1.76 -0.18; In 4: 1.42 -0.39 -1.50; O 158: 1.04 -2.15 -0.26; O 138: -2.32 -0.27 -0.58; O 178: 1.75 -0.23 1.87; O 73: 0.51 1.72 -1.86; O 140: 0.42 2.07 1.57; O 76: -1.44 -1.40 1.90; O 97: 2.62 1.00 -0.46; Ga 48: 2.21 1.61 1.24; O 110: -2.66 2.02 0.78; Ga 71: -3.52 0.38 0.65; Ga 61: -2.84 -1.92 -1.15; O 120: 0.71 -1.59 -3.17; O 179: 1.02 -2.57 2.53; O 114: -1.50 0.29 -3.47; Ga 40: -0.10 1.61 -3.59", "about_this_form": ["This form came from a search for H on metal, which usually isn't the lowest at this charge: in r²SCAN a hydroxyl beside a metal–metal bond is often lower."], "nuclei": [{"nucleus": "²H of atom 180", "is": "an H on metal", "neighbours_(and_how_many_O_each_metal_has)": "Ga at 1.80 Å (4 O), In at 1.96 Å (5 O), In at 2.10 Å (5 O); nearest O at 2.40 and 2.40 Å", "C_Q_MHz": {"r²SCAN": 0.045, "LAK": 0.047, "HSE06": 0.047}, "η": {"r²SCAN": 0.93, "LAK": 0.93, "HSE06": 0.93}}, {"nucleus": "¹⁷O of atom 138", "is": "the most changed O within 4 Å", "neighbours_(and_how_many_O_each_metal_has)": "Ga at 1.82 Å (4 O), Ga at 1.83 Å (4 O), In at 2.55 Å (5 O)", "from_the_defect_Å": 2.4, "in_the_perfect_film": "Ga at 1.86 Å (4 O), Ga at 1.87 Å (4 O), In at 2.29 Å (5 O)", "moved_from_there_Å": 0.24, "in_the_perfect_film_in_r²SCAN": {"C_Q_MHz": 6.5, "η": 0.3}, "C_Q_MHz": {"r²SCAN": 6.21, "LAK": 5.91, "HSE06": 6.36}, "η": {"r²SCAN": 0.48, "LAK": 0.49, "HSE06": 0.48}}, {"nucleus": "⁷¹Ga of atom 55", "is": "the nearest metal to an H on metal", "neighbours": "O at 1.84, 1.88, 1.95 and 1.97 Å; H at 1.80 Å; nearest metal Ga at 2.76 Å", "from_the_defect_Å": 1.8, "in_the_perfect_film": "O at 1.81, 1.85, 1.86 and 1.91 Å; nearest metal Ga at 2.74 Å", "moved_from_there_Å": 0.21, "in_the_perfect_film_in_r²SCAN": {"C_Q_MHz": 23.4, "η": 0.89}, "C_Q_MHz": {"r²SCAN": -18.1, "LAK": -18.2, "HSE06": -19.1}, "η": {"r²SCAN": 0.41, "LAK": 0.41, "HSE06": 0.38}}], "other_atoms_within_4_Å": {"columns": "the atom (and its neighbours), its distance from the defect in Å, C_Q in MHz in the perfect film in r²SCAN, the same here in r²SCAN, LAK and HSE06, and η here in r²SCAN", "rows": ["In 1 (5 O and 1 H, was 5 O) 1.96 -255 218 215 227 0.93", "In 4 (5 O and 1 H, was 5 O) 2.10 178 231 228 242 0.40", "O 158 (In3Ga, was In2Ga) 2.40 6.05 2.57 2.43 2.71 0.38", "O 178 (Ga3) 2.57 5.13 4.88 4.53 5.09 0.08", "O 73 (In3Ga, was In2Ga) 2.58 4.66 -2.07 -1.94 -2.15 0.11", "O 140 (In2Ga) 2.63 5.89 5.96 5.58 6.20 0.27", "O 76 (Ga3) 2.76 5.61 5.92 5.62 6.05 0.54", "O 97 (In2Ga2, was InGa2) 2.84 3.72 -2.29 -2.15 -2.36 0.84", "Ga 48 (5 O) 3.00 -7.9 -9.9 -10.0 -10.2 0.24", "O 110 (InGa2) 3.43 4.00 5.09 4.78 5.29 0.35", "Ga 71 (4 O) 3.60 -18.3 -17.0 -17.0 -17.8 0.24", "Ga 61 (4 O) 3.61 -13.6 -15.9 -15.9 -16.7 0.44", "O 120 (InGa2) 3.62 4.91 5.12 4.82 5.33 0.21", "O 179 (Ga3) 3.75 4.81 5.06 4.75 5.20 0.75", "O 114 (Ga3) 3.79 4.93 4.82 4.54 4.96 0.61", "Ga 40 (4 O) 3.93 21.0 22.3 22.7 23.2 0.40"]}, "run_times": ["r²SCAN ground state, with core levels and field gradients, in VASP, 2 runs (180 to 181 atoms): 662 to 1,047 s each on 16 vCPUs (AMD EPYC, Intel Xeon).", "LAK ground state, with core levels and field gradients, in VASP (181 atoms): 830 s on 16 vCPUs (AMD EPYC).", "HSE06 ground state, with core levels and field gradients, in VASP (181 atoms): 4,010 s on 16 vCPUs (Intel Xeon)."]}